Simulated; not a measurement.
{"formula": "BaLa2In2S7", "space_group": "Pbam", "property": "spin–orbit splittings at the band edges", "method": {"name": "r²SCAN with spin–orbit coupling", "program": "dft", "known_error": "In our tests on 11 semiconductors with no atom heavier than tellurium, r²SCAN's split-off energies were typically 5% under the measured ones (in Carrier and Wei, arXiv:cond-mat/0403409), while its gaps are usually too narrow, and its spin splittings have had only one test against measurement (Sakano et al., arXiv:1205.3005)."}, "notes": ["The bands, and so the gap, were made self-consistent with spin–orbit coupling, with no atom moved.", "The crystal has an inversion, which with time reversal keeps every level twofold, so no band's spins are split.", "The remaining notes are on the crystal's structure and ground state.", "The gap in r²SCAN is typically 20 to 30% too narrow, by our tests."], "structure": {"cell": {"a": 11.678, "b": 12.505, "c": 4.09}, "sites": [["Ba", "2a", 0, 0, 0], ["La", "4g", 0.1195, 0.3551, 0], ["In", "4h", 0.2087, 0.6212, 0.5], ["S", "2d", 0, 0.5, 0.5], ["S", "4g", 0.1402, 0.7141, 0], ["S", "4h", 0.0861, 0.1944, 0.5], ["S", "4h", 0.2136, 0.9373, 0.5]], "relaxed_in": "r²SCAN", "starting_structure": "a calculated one from the Open Quantum Materials Database"}, "values": {"r²SCAN_gap_without_the_coupling_eV": 1.77, "r²SCAN_gap_with_the_coupling_eV": 1.76, "valence_top_at": "Γ", "conduction_bottom_at": "Γ", "valence_spin_splitting_meV": 0, "valence_spin_splitting_coefficient_α_eV_Å": 0, "conduction_spin_splitting_meV": 0, "conduction_spin_splitting_coefficient_α_eV_Å": 0}, "ground_state": {"method": "r²SCAN", "program": "dft", "energy_above_hull_meV_per_atom": 0, "magnetic_order": "none"}, "notes_on_the_results": {"notes": ["Without the coupling, neither edge is a threefold level that lies clear of the other bands, so no split-off energy is given."]}, "run_times": {"this_property": ["r²SCAN+SOC single point with band energies (24 atoms, 20 k-points, with a search for the band edges over many further k-points): 50 s on 16 vCPUs (AMD EPYC)."]}}